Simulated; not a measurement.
{"formula": "Sc4GeTe3", "space_group": "Cmmm", "property": "electron–phonon coupling and superconductivity", "method": {"name": "Harmonic phonons and their coupling to the electrons by linear response in r²SCAN, without spin–orbit coupling, and then the isotropic Eliashberg equations, with an assumed μ* of 0.13, the conventional value (arXiv:cond-mat/9604124), which we take at the phonons' root mean square energy", "program": "dft", "known_error": "In our tests on 39 superconductors it gave 0.3 to 5.5 times the measured transition temperature, and typically 1.3 times, on 20 its λ was typically 1.5 times the value inferred from experiment, and a few metals that hardly superconduct, or don't, got transitions of up to 12 K."}, "notes": ["The mesh of phonons stands for a supercell 12 Å wide. The electrons' smearing of 0.4 eV, with which the phonons were calculated, can hide a weak charge-density wave. For the sums over the Fermi surface, the phonons and their coupling were interpolated onto a much denser mesh.", "A transition temperature of zero means that none was found down to 0.1 K."], "caution": "Some of these results are doubtful; see the notes after them.", "values": {"electron_phonon_coupling_lambda": 0.27, "lambda_by_the_element_that_moves": {"Sc": 0.16, "Ge": 0.03, "Te": 0.09}, "three_lowest_branches_share_of_lambda_percent": 14, "most_strongly_coupled_share_of_the_zone_that_gives_half_of_lambda_percent": 43, "superconducting_temperature_K": 0.0, "superconducting_temperature_at_other_mu_star_K": {"0.10": 0, "0.16": 0}, "superconducting_temperature_anisotropic_K": 0.0, "sommerfeld_coefficient_with_phonon_enhancement_mJ_per_K2_per_mol_of_formula_units": 12, "states_of_both_spins_at_fermi_level_per_eV_per_atom": 0.51, "plasma_energy_eV": 3.2, "root_mean_square_fermi_speed_1e6_m_per_s": 0.44, "coupling_weighted_logarithmic_mean_phonon_energy_meV": 17, "coupling_weighted_root_mean_square_phonon_energy_meV": 20, "lambda_times_mean_square_phonon_energy_meV2": 110, "phonon_energy_below_which_half_of_lambda_lies_meV": 20, "highest_phonon_energy_meV": 29}, "structure": {"cell": {"a": 8.271, "b": 11.621, "c": 4.076}, "sites": [["Sc", "4g", 0.2794, 0, 0], ["Sc", "4j", 0, 0.2689, 0.5], ["Ge", "2c", 0.5, 0, 0.5], ["Te", "2d", 0, 0, 0.5], ["Te", "4e", 0.25, 0.25, 0]], "relaxed_in": "r²SCAN", "starting_structure": "a calculated one from the Alexandria database"}, "ground_state": {"method": "r²SCAN", "program": "dft", "energy_above_hull_meV_per_atom": 15, "magnetic_order": "none"}, "notes_on_the_results": {"notes": ["With an eighth of the points on the mesh for the Fermi surface, λ comes out within 1%. The full mesh's density of states is within 3% of the converged one. The phonons' own mesh wasn't refined. The phonons were calculated directly at none of the wavevectors that would double the primitive cell, so an instability there could be missed."]}, "run_times": {"this_property": ["r²SCAN single point, 2 runs (8 atoms): 6 s (54 k-points) and 9 s (432 k-points) on 4 vCPUs.", "r²SCAN relaxation (8 atoms, 224 k-points, 2 steps): 14 s on 4 vCPUs (Intel Xeon 6975P-C).", "r²SCAN DFPT electron–phonon coupling with its ground state, Boltzmann resistivity and Eliashberg equations (8 atoms, 243 k-points, 9-point q-mesh, 4,608-point fine k- and q-mesh): 31 min on 60 vCPUs (Intel Xeon).", "Together these used 31 vCPU-hours."]}}